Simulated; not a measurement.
{"material": "amorphous SiO₂/largely crystalline HfO₂ with an oxide layer of 50% Lu and 50% Sc", "family": "dipole layers between amorphous silica and largely crystalline hafnia", "design": {"dopant": "Sc", "codopant": "Lu", "share": 50}, "added_cations_1e14_per_cm2": {"Lu": 3.63, "Sc": 3.63}, "method": "Learned potentials made this structure. NEP89 quenched the two films, and PET-MAD relaxed them, and then, with every mass set to 25 u, melted the middle of the stack at 5000 K, held it at 3200 K for 4.5 ps, cooled it to 1400 K in 9 ps and then to 100 K, and relaxed it. r²SCAN at 500 eV (PAW, Γ point, dipole correction) then relaxed it for up to 12 steps, towards 0.12 eV/Å. Atoms tagged 0 stayed where the potentials put them, and those tagged 2 moved as one body. The undoped stacks' and crystalline oxides' values were calculated beforehand in the DFT code, with the same PAW files. A threshold shift is the vacuum step of a blank, which is the same stack with a layer of HfO₂, less this stack's.", "check_against_measurements": "This method missed its check: for six elements, differences between mean shifts were 0.32 V off, where 0.25 was allowed and predicting no change gives 0.44. That supports a large change's direction, and not its size. The other quantities are unchecked. No measured shift was compared for Lu. Measured with Sc alone, in other stacks: −0.05 V for a whole film of its oxide, with fixed charge taken out (Adachi et al., ECS Transactions 11(4), 157, 2007).", "limits": "There is no silicon channel, gate metal or fixed charge, and the layer was put at the interface by hand. The potentials have no explicit long-range electrostatics. PET-MAD's energies favour large dipoles more than r²SCAN's do, so it probably exaggerates differences between layers. The slab's free faces can set its gap. The melt's height is fixed by an assumed volume for each oxide, which the added thickness mostly repeats.", "note": "This is one small glass. Its step scatters from glass to glass by 0.6 to 1.2 V, depending on the layer, so only the mean of many is a prediction. A state's shares are as the DFT code divides it among the atoms, and another division would give other shares.", "zero_of_the_shifts": "The blank only adds HfO₂ to HfO₂, which should shift nothing, yet its vacuum step lies 0.26 ± 0.05 V from that of the stack with no layer, for an unknown cause. So the zero of these shifts is unsure by about that much, and those from the blank were mostly more negative than the measured ones. This layer's mean shift is negative from the blank and positive from the stack with no layer, so the calculation doesn't show which way it moves a threshold.", "threshold_shift_of_all_cells_V": {"mean": -0.151, "standard_error": 0.079, "cells": 128, "mean_from_the_stack_with_no_layer": 0.113}, "r2SCAN": {"vacuum_step_hafnia_less_silica_eV": -2.048, "slab_gap_eV": 3.831, "highest_filled_state_shares": {"O": 0.93, "Si": 0.02, "Hf": 0.0, "Sc": 0.02, "Lu": 0.02}, "lowest_empty_state_shares": {"O": 0.39, "Si": 0.0, "Hf": 0.6, "Sc": 0.0, "Lu": 0.0}, "threshold_shift_V": 0.456, "largest_force_left_eV_per_angstrom": 0.103, "dopants": {"Lu": {"effective_coordination_number": 4.68, "oxygen_bond_angstrom": 2.183, "share_of_its_oxygens_on_Si": 0.67, "share_of_its_oxygens_on_Hf": 0.38}, "Sc": {"effective_coordination_number": 4.84, "oxygen_bond_angstrom": 2.07, "share_of_its_oxygens_on_Si": 0.44, "share_of_its_oxygens_on_Hf": 0.5}}, "Si_O_Si_bridges": 39, "oxygens_on_one_Si": 17, "O_O_bonds": 0}, "structure_from_the_learned_potentials": {"cell_angstrom": [10.5, 10.5, 29.0], "elements": "O O O Si O Si O Si O O O Si Si O Si O Si O O Si O O O Si Si O O O Si Si O Si O Si O Si O Si O Si O O Si O Si O O O O Si O O O O O O O O O O Si O Si O Si O O O O O Si O O O O O Hf O Hf Hf Hf Hf O O O O Hf O O Hf O O Hf O O Hf O O Hf O O O Hf O O O O Hf O Hf Hf O O O Hf O Hf O Hf O Hf O O Hf O O O O O O O O O O Hf Hf O Hf O Hf O O Hf O O Sc O O O Sc O Sc O O O Lu O O Lu Lu O Lu Sc O", "tags": "00010110010111000001011011011100011010101001101101001010110000110101000111112111221121212222221222112111212122122211121211122221211211212212211211111111111111111111", "positions_angstrom": [[5.747, 2.725, 7.658], [1.735, 3.892, 5.689], [0.318, 4.396, 7.836], [6.341, 2.943, 9.171], [6.294, 5.914, 7.518], [8.247, 1.293, 10.712], [1.417, 0.399, 11.96], [0.259, 4.372, 6.208], [9.318, 0.576, 5.427], [5.387, 5.179, 13.389], [5.131, 6.697, 5.422], [1.635, 3.982, 13.848], [1.294, 4.901, 8.998], [4.185, 1.368, 15.694], [8.843, 1.992, 6.088], [10.344, 5.91, 5.805], [7.461, 5.685, 8.62], [9.013, 8.357, 6.067], [1.593, 8.544, 7.791], [5.786, 7.194, 10.673], [6.5, 4.325, 5.467], [5.444, 8.637, 9.959], [2.301, 5.264, 13.082], [5.953, 2.95, 6.069], [1.418, 8.079, 9.333], [5.67, 5.596, 19.629], [3.918, 0.04, 8.654], [2.118, 4.052, 9.98], [9.212, 3.765, 14.717], [4.147, 8.931, 9.046], [9.634, 3.344, 5.598], [9.035, 6.769, 6.269], [1.346, 0.962, 8.46], [4.978, 1.215, 14.319], [5.802, 2.616, 13.835], [6.416, 5.857, 5.888], [0.206, 8.536, 10.214], [2.049, 9.017, 6.309], [8.274, 2.429, 11.841], [10.226, 0.905, 8.49], [7.088, 6.538, 9.93], [4.352, 7.884, 7.761], [3.193, 3.701, 6.417], [1.297, 6.443, 9.175], [5.61, 6.835, 13.554], [0.735, 9.336, 5.451], [2.865, 8.476, 9.943], [4.187, 7.542, 13.991], [9.304, 1.963, 7.656], [6.233, 4.118, 14.367], [8.743, 6.346, 7.842], [9.842, 10.011, 7.764], [2.261, 2.804, 12.867], [4.4, 3.028, 5.504], [6.242, 7.492, 12.214], [3.531, 5.275, 6.898], [5.21, 3.346, 10.219], [3.864, 0.828, 13.163], [7.236, 1.981, 5.752], [2.794, 10.474, 6.416], [9.833, 9.723, 6.164], [7.792, 6.409, 5.314], [2.258, 1.145, 13.063], [0.021, 4.128, 13.788], [3.943, 6.858, 6.524], [9.745, 1.03, 10.017], [7.516, 4.09, 8.937], [0.808, 8.438, 13.637], [2.828, 7.73, 5.711], [3.059, 2.506, 7.539], [2.815, 0.906, 7.769], [7.132, 1.572, 9.572], [0.623, 0.05, 16.935], [2.451, 6.453, 15.78], [7.812, 4.382, 14.111], [0.509, 7.858, 17.985], [0.489, 5.622, 23.256], [5.805, 4.274, 15.902], [9.171, 3.907, 18.002], [0.614, 1.644, 19.484], [2.24, 8.286, 22.151], [7.488, 5.622, 23.256], [1.492, 0.867, 14.513], [9.181, 10.103, 13.912], [7.489, 6.875, 21.672], [7.842, 10.479, 18.589], [9.238, 8.286, 22.154], [5.739, 2.969, 19.995], [7.486, 4.151, 21.868], [5.735, 3.035, 22.158], [0.487, 9.401, 21.868], [9.237, 4.474, 23.683], [7.49, 0.37, 23.262], [7.486, 1.624, 21.68], [9.176, 8.939, 16.201], [0.488, 0.369, 23.262], [5.743, 9.723, 23.683], [2.238, 4.472, 23.685], [0.601, 6.684, 19.598], [4.448, 6.037, 17.469], [7.491, 9.403, 21.865], [7.556, 7.993, 18.117], [7.548, 6.592, 19.524], [8.993, 2.18, 14.814], [5.733, 1.667, 23.634], [7.578, 5.308, 17.982], [2.236, 6.915, 23.624], [9.356, 9.139, 18.2], [5.738, 6.917, 23.626], [3.987, 5.622, 23.254], [5.802, 4.353, 17.888], [3.985, 4.149, 21.866], [9.236, 9.721, 23.686], [9.24, 1.665, 23.634], [1.98, 9.34, 18.09], [9.261, 7.926, 20.003], [5.988, 9.326, 18.377], [2.235, 1.662, 23.637], [0.267, 9.726, 15.099], [5.735, 4.476, 23.68], [3.951, 2.007, 19.465], [7.394, 2.814, 17.932], [2.604, 0.782, 18.507], [2.236, 3.032, 22.161], [0.488, 6.874, 21.671], [3.988, 6.875, 21.67], [2.24, 9.72, 23.681], [5.798, 8.074, 20.018], [9.24, 6.915, 23.628], [0.233, 10.21, 19.335], [3.971, 8.508, 18.239], [0.488, 1.622, 21.679], [9.609, 5.354, 19.388], [5.436, 0.57, 19.235], [9.236, 3.034, 22.16], [4.014, 6.82, 19.449], [3.985, 1.623, 21.679], [5.741, 8.286, 22.152], [2.262, 5.69, 18.944], [3.99, 0.369, 23.261], [3.993, 9.402, 21.867], [9.217, 2.507, 19.889], [7.287, 1.644, 19.535], [0.488, 4.149, 21.869], [2.486, 9.046, 16.151], [2.722, 4.976, 17.011], [2.198, 2.767, 20.13], [6.286, 0.22, 14.22], [2.12, 3.692, 15.404], [7.952, 1.245, 13.407], [3.911, 3.316, 17.926], [2.228, 7.075, 13.937], [9.512, 4.43, 16.166], [2.225, 8.082, 20.027], [8.155, 10.438, 11.599], [3.814, 4.372, 11.348], [4.527, 6.196, 10.746], [0.483, 2.809, 17.872], [7.362, 9.03, 15.069], [2.207, 1.697, 16.382], [6.606, 7.141, 14.76], [10.234, 9.693, 11.852], [4.111, 7.823, 16.164], [5.712, 9.173, 16.445]]}, "structure_after_r2SCAN": {"cell_angstrom": [10.5, 10.5, 29.0], "elements": "O O O Si O Si O Si O O O Si Si O Si O Si O O Si O O O Si Si O O O Si Si O Si O Si O Si O Si O Si O O Si O Si O O O O Si O O O O O O O O O O Si O Si O Si O O O O O Si O O O O O Hf O Hf Hf Hf Hf O O O O Hf O O Hf O O Hf O O Hf O O Hf O O O Hf O O O O Hf O Hf Hf O O O Hf O Hf O Hf O Hf O O Hf O O O O O O O O O O Hf Hf O Hf O Hf O O Hf O O Sc O O O Sc O Sc O O O Lu O O Lu Lu O Lu Sc O", "tags": "00010110010111000001011011011100011010101001101101001010110000110101000111112111221121212222221222112111212122122211121211122221211211212212211211111111111111111111", "positions_angstrom": [[5.747, 2.725, 7.658], [1.735, 3.892, 5.689], [0.318, 4.396, 7.836], [6.355, 2.942, 9.165], [6.294, 5.914, 7.518], [8.295, 1.375, 10.728], [1.659, 0.63, 11.941], [0.259, 4.372, 6.208], [9.318, 0.576, 5.427], [5.606, 5.395, 13.402], [5.131, 6.697, 5.422], [1.858, 4.21, 13.832], [1.257, 4.955, 9.002], [4.438, 1.621, 15.698], [8.843, 1.992, 6.088], [10.344, 5.91, 5.805], [7.461, 5.685, 8.62], [9.013, 8.357, 6.067], [1.593, 8.544, 7.791], [5.848, 7.271, 10.626], [6.5, 4.325, 5.467], [5.502, 8.697, 9.892], [2.496, 5.496, 13.064], [5.953, 2.95, 6.069], [1.43, 8.118, 9.343], [5.965, 5.958, 19.589], [3.918, 0.04, 8.654], [2.165, 4.141, 9.944], [9.438, 4.001, 14.695], [4.167, 8.94, 9.026], [9.634, 3.344, 5.598], [9.035, 6.769, 6.269], [1.346, 0.962, 8.46], [5.221, 1.443, 14.321], [6.036, 2.838, 13.831], [6.416, 5.857, 5.888], [0.295, 8.682, 10.268], [2.049, 9.017, 6.309], [8.392, 2.585, 11.778], [10.226, 0.905, 8.49], [7.136, 6.565, 9.918], [4.352, 7.884, 7.761], [3.193, 3.701, 6.417], [1.174, 6.492, 9.208], [5.845, 7.04, 13.536], [0.735, 9.336, 5.451], [2.904, 8.447, 9.935], [4.447, 7.755, 14.042], [9.304, 1.963, 7.656], [6.473, 4.344, 14.341], [8.743, 6.346, 7.842], [9.842, 10.011, 7.764], [2.512, 3.034, 12.857], [4.4, 3.028, 5.504], [6.324, 7.655, 12.129], [3.531, 5.275, 6.898], [5.229, 3.356, 10.211], [4.108, 1.039, 13.168], [7.236, 1.981, 5.752], [2.794, 10.474, 6.416], [9.833, 9.723, 6.164], [7.792, 6.409, 5.314], [2.507, 1.368, 13.044], [0.248, 4.298, 13.747], [3.943, 6.858, 6.524], [9.787, 1.048, 10.029], [7.516, 4.09, 8.937], [1.084, 8.7, 13.624], [2.828, 7.73, 5.711], [3.059, 2.506, 7.539], [2.815, 0.906, 7.769], [7.157, 1.584, 9.598], [0.848, 0.358, 16.934], [2.665, 6.739, 15.774], [8.049, 4.596, 14.049], [0.795, 8.207, 17.968], [0.787, 5.969, 23.215], [6.076, 4.526, 15.881], [9.446, 4.252, 17.956], [0.908, 2.009, 19.452], [2.538, 8.634, 22.11], [7.786, 5.97, 23.215], [1.748, 1.132, 14.498], [9.464, 10.383, 13.908], [7.787, 7.222, 21.631], [8.121, 10.828, 18.532], [9.536, 8.633, 22.113], [6.031, 3.314, 19.954], [7.784, 4.498, 21.827], [6.033, 3.382, 22.117], [0.785, 9.748, 21.827], [9.535, 4.822, 23.642], [7.788, 0.718, 23.221], [7.784, 1.972, 21.639], [9.469, 9.189, 16.18], [0.786, 0.717, 23.221], [6.041, 10.07, 23.642], [2.536, 4.82, 23.645], [0.886, 7.036, 19.567], [4.711, 6.359, 17.43], [7.789, 9.751, 21.824], [7.862, 8.337, 18.095], [7.86, 6.936, 19.477], [9.198, 2.429, 14.858], [6.031, 2.014, 23.594], [7.854, 5.656, 17.93], [2.534, 7.262, 23.583], [9.655, 9.51, 18.16], [6.036, 7.265, 23.585], [4.285, 5.97, 23.213], [6.089, 4.692, 17.852], [4.283, 4.497, 21.825], [9.534, 10.069, 23.645], [9.538, 2.012, 23.594], [2.26, 9.681, 18.101], [9.564, 8.296, 19.976], [6.28, 9.656, 18.326], [2.534, 2.01, 23.596], [0.548, 9.977, 15.095], [6.034, 4.824, 23.639], [4.244, 2.35, 19.418], [7.685, 3.154, 17.895], [2.872, 1.132, 18.482], [2.534, 3.38, 22.12], [0.786, 7.221, 21.63], [4.286, 7.222, 21.63], [2.539, 10.068, 23.64], [6.082, 8.438, 19.98], [9.538, 7.263, 23.587], [0.534, 10.572, 19.329], [4.249, 8.843, 18.214], [0.786, 1.97, 21.638], [9.879, 5.726, 19.332], [5.724, 0.924, 19.154], [9.534, 3.382, 22.119], [4.307, 7.157, 19.412], [4.283, 1.971, 21.638], [6.039, 8.634, 22.111], [2.545, 6.04, 18.923], [4.288, 0.717, 23.22], [4.291, 9.75, 21.827], [9.503, 2.87, 19.848], [7.573, 1.985, 19.484], [0.786, 4.497, 21.828], [2.719, 9.366, 16.155], [2.979, 5.271, 16.998], [2.495, 3.124, 20.093], [6.527, 0.451, 14.243], [2.366, 3.962, 15.378], [8.162, 1.495, 13.423], [4.195, 3.651, 17.896], [2.475, 7.308, 13.903], [9.747, 4.739, 16.104], [2.512, 8.436, 19.996], [8.242, 10.58, 11.697], [3.86, 4.454, 11.293], [4.592, 6.278, 10.712], [0.78, 3.184, 17.84], [7.658, 9.25, 15.032], [2.458, 1.983, 16.361], [6.956, 7.364, 14.632], [10.423, 9.945, 11.858], [4.325, 8.13, 16.158], [6.004, 9.37, 16.408]]}, "run_times": ["melt and quench of 2 cells with the learned potential PET-MAD, 64 runs (164 atoms): 2,068 to 5,318 s each on 4 vCPUs (AMD EPYC, Intel Xeon).", "r²SCAN relaxation, 128 runs (164 atoms): 130 to 958 s each on 16 vCPUs (AMD EPYC, Intel Xeon).", "HSE06 single point, 4 runs (164 atoms): 495 to 709 s each on 16 vCPUs (AMD EPYC)."]}